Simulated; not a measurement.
{"formula": "In2NpO6", "space_group": "P4_2/mnm", "property": "magnetic ground state among collinear orders", "method": {"name": "r²SCAN", "program": "dft", "known_error": "On compounds of Ce, Yb and the actinides in our tests, it told rightly whether a magnet has a net moment or is an antiferromagnet in 29 of 41, and gave moments to 30 of 43 that have no magnetic order."}, "notes": ["The moments are spins alone, and a site's is that within a sphere whose radius is about 0.4 of its atom's shortest bond.", "A label such as O1 counts that element's sites, in the structure's order.", "The values with spin–orbit coupling rest on a further run, with no atom moved and the spins started along c. All the others leave it out. A small change in an actinide's spin doesn't show that the coupling matters little.", "A partly filled 5f shell has several states in r²SCAN, and a calculation can end in one that is up to 0.1 eV per atom above the lowest, with another gap and another ranking of the magnetic orders.", "The moments on neptunium are the spins alone, without the orbital moment, which opposes the spin and is usually as large or larger. The real moments on neptunium, and their order, may be quite different, or they may vanish.", "r²SCAN puts the filled 5f levels of neptunium too high and the empty ones too low, so the real gap may be much wider than r²SCAN's, as it was by 1.5 to 2 eV in our tests of three dioxides.", "With spin–orbit coupling a gap in r²SCAN is usually too narrow, so it needn't be nearer the real one than the gap without."], "caution": "Some of these results are doubtful; see the notes after them.", "structure": {"cell": {"a": 4.933, "c": 9.895}, "sites": [["In", "4e", 0, 0, 0.3341], ["Np", "2a", 0, 0, 0], ["O", "4f", 0.2968, 0.2968, 0], ["O", "8j", 0.307, 0.307, 0.3402]], "relaxed_in": "r²SCAN", "starting_structure": "a calculated one from the Alexandria database"}, "values": {"magnetic_order": "antiferromagnetic", "kind_of_order_is_decided_in_this_method": true, "net_moment_μB_per_formula_unit": 0.0, "site_moments_μB": {"Np": [1.04, -1.04], "O1": [0.04, -0.04], "O2": [0.04, -0.04]}, "with_spin_orbit": {"sizes_of_spin_moments_μB": {"Np": 0.96}}, "without_it_on_the_same_k_points": {"sizes_of_spin_moments_μB": {"Np": 1.04}}, "list_of_orders": [{"order": "the ground state's order (spins opposed in half of the Np–Np pairs at 4.93 Å and half at 6.05 Å)", "energy_meV_per_magnetic_atom": -1.2}, {"order": "spins opposed in all of the Np–Np pairs at 4.93 Å and half at 6.05 Å", "energy_meV_per_magnetic_atom": -0.4}, {"order": "spins opposed in none of the Np–Np pairs at 4.93 Å and half at 6.05 Å", "energy_meV_per_magnetic_atom": 0.0}, {"order": "spins opposed in none of the Np–Np pairs at 4.93 Å and all at 6.05 Å", "energy_meV_per_magnetic_atom": 0.0}, {"order": "parallel spins", "energy_meV_per_magnetic_atom": 0}]}, "ground_state": {"method": "r²SCAN", "program": "dft", "energy_above_hull_meV_per_atom": 4}, "notes_on_the_results": {"notes": ["By their coarse meshes of k-points, the list's energies can be several meV off.", "Spins are opposed in half of the Np–Np pairs at 4.93 Å and in half at 6.05 Å. The spins form (100) layers 2.5 Å apart, two up and two down.", "This is the lowest state found from six collinear starts. The list's distances and energies, per Np, are from rougher runs with fewer k-points, on the structure relaxed from parallel spins. With the full k-points, and relaxed only where that promised a gain, this state lies 1.2 meV per Np below parallel spins. Relaxing this order promised next to no gain, so its structure is the one to which the parallel start relaxed. The list leaves out the state without moments, which lies at +659.", "The ground state's band edges weren't searched for again with spin–orbit coupling, so its gap with that may be too wide."]}}